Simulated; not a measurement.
{"formula": "Ge4Se3S", "space_group": "Pmn2_1", "property": "Seebeck coefficient against doping and temperature", "of": {"carriers": "electrons"}, "method": {"name": "Boltzmann equation at a constant relaxation time, on r²SCAN's bands with spin–orbit coupling", "program": "The DFT code and BoltzTraP2 26.3.1", "known_error": "In our tests on 18 doped crystals with gaps under 1 eV in r²SCAN, it missed 76 measured coefficients by 24 μV/K in the median, and nine in ten by under 100. Our checks add no k-points between the lines that a note describes, so a value can occasionally be off by several times what they show, above all where many bands cross near an edge, as in a supercell."}, "notes": ["Each mass is that of one parabolic band with as many electrons and the same conductivity or Seebeck coefficient. Those are of the electrons alone, and count the undoped crystal's own among them.", "The values without an axis are for grains of all orientations side by side.", "While one sign of carrier conducts, the coefficient depends on how the relaxation time changes with energy, and not on its length. The second set of values has scattering in proportion to the density of states, which in doped crystals missed measurements by more, nearly always falling short, and sometimes had the wrong sign.", "Doping only moves the Fermi level in the static crystal's bands, which is crude at 10²¹ per cm³. Phonon drag and polarons are left out, and whether the crystal can be so doped or so heated isn't calculated."], "caution": "Some of these results are doubtful; see the notes after them.", "structure": {"cell": {"a": 11.241, "b": 5.733, "c": 5.728}, "sites": [["Ge", "2a", 0, 0.2075, 0], ["Ge", "2a", 0, 0.7789, 0.5245], ["Ge", "4b", 0.2488, 0.7232, 0.0049], ["Se", "2a", 0, 0.2253, 0.4562], ["Se", "4b", 0.2499, 0.2704, 0.9542], ["S", "2a", 0, 0.7882, 0.9498]], "relaxed_in": "r²SCAN", "starting_structure": "a calculated one from the Alexandria database"}, "values": {"net_doping_per_cm3": [1e+18, 1e+19, 1e+20, 1e+21], "seebeck_coefficient_microvolt_per_K": {"300 K": [-491, -300, -151, -61], "600 K": [-633, -437, -253, -111], "900 K": [-402, -506, -320, -153]}, "seebeck_coefficient_with_scattering_by_density_of_states_microvolt_per_K": {"300 K": [-406, -213, -69, -18], "600 K": [-522, -326, -151, -50], "900 K": [-360, -398, -216, -81]}, "seebeck_coefficient_by_axis_microvolt_per_K": {"a": {"300 K": [-508, -315, -158, -59], "600 K": [-640, -443, -257, -108], "900 K": [-268, -504, -319, -150]}, "b": {"300 K": [-500, -309, -168, -73], "600 K": [-662, -466, -282, -130], "900 K": [-431, -536, -348, -171]}, "c": {"300 K": [null, null, null, null], "600 K": [null, null, null, null], "900 K": [null, null, null, null]}}, "conductivity_over_relaxation_time_1e18_per_ohm_m_s": {"300 K": [0.058, 0.58, 5.6, 53], "600 K": [0.055, 0.55, 5.5, 51], "900 K": [0.081, 0.53, 5.2, 48]}, "conductivity_over_relaxation_time_by_axis_1e18_per_ohm_m_s": {"a": {"300 K": [0.061, 0.61, 6.5, 64], "600 K": [0.064, 0.64, 6.4, 60], "900 K": [0.11, 0.62, 6.1, 57]}, "b": {"300 K": [0.037, 0.37, 3.7, 49], "600 K": [0.041, 0.41, 4.3, 49], "900 K": [0.07, 0.45, 4.6, 49]}, "c": {"300 K": [null, null, null, null], "600 K": [null, null, null, null], "900 K": [null, null, null, null]}}, "undoped_seebeck_coefficient_microvolt_per_K": {"600 K": null, "900 K": null}, "undoped_seebeck_coefficient_with_scattering_by_density_of_states_microvolt_per_K": {"600 K": null, "900 K": null}, "undoped_seebeck_coefficient_by_axis_microvolt_per_K": {"a": {"600 K": 330, "900 K": 234}, "b": {"600 K": 205, "900 K": 24}, "c": {"600 K": null, "900 K": null}}, "undoped_conductivity_over_relaxation_time_1e18_per_ohm_m_s": {"600 K": 0.0016, "900 K": 0.064}, "undoped_conductivity_over_relaxation_time_by_axis_1e18_per_ohm_m_s": {"a": {"600 K": 0.0024, "900 K": 0.1}, "b": {"600 K": 0.0014, "900 K": 0.055}, "c": {"600 K": null, "900 K": null}}, "undoped_carriers_of_each_sign_per_cm3": {"600 K": 1.3e+16, "900 K": 5.7e+17}, "fermi_level_above_the_conduction_band_bottom_eV": {"300 K": [-0.08, -0.01, 0.07, 0.25], "600 K": [-0.22, -0.1, 0.03, 0.23], "900 K": [-0.39, -0.22, -0.04, 0.2]}, "conductivity_mass_in_electron_masses": {"300 K": [0.48, 0.49, 0.5, 0.53], "600 K": [0.51, 0.51, 0.52, 0.55], "900 K": [0.54, 0.54, 0.54, 0.58]}, "seebeck_mass_in_electron_masses": {"300 K": [0.98, 1.0, 1.3, 2.1], "600 K": [1.5, 1.5, 1.6, 2.1], "900 K": [1.8, 1.8, 1.8, 2.1]}, "highest_power_factor_over_relaxation_time_1e10_W_per_m_K2_s": {"300 K": 19, "600 K": 63, "900 K": 110}, "doping_at_that_power_factor_per_cm3": {"300 K": 1e+21, "600 K": 1e+21, "900 K": 1e+21}, "seebeck_coefficient_at_that_power_factor_microvolt_per_K": {"300 K": -61, "600 K": -111, "900 K": -153}, "with_a_coefficient_of_at_least_100_microvolt_per_K": {"highest_power_factor_over_relaxation_time_1e10_W_per_m_K2_s": {"300 K": 18}, "doping_at_that_power_factor_per_cm3": {"300 K": 3e+20}, "seebeck_coefficient_at_that_power_factor_microvolt_per_K": {"300 K": -100}}, "gap_of_these_bands_eV": 0.92}, "ground_state": {"method": "r²SCAN", "program": "dft", "energy_above_hull_meV_per_atom": 94, "magnetic_order": "none"}, "notes_on_the_results": {"notes": ["The undoped crystal's own electrons and holes change the coefficient by 10 μV/K or more up to 10¹⁸ per cm³ at 900 K, and the second set's often at heavier doping and lower temperature too. Those values hang on the gap, and on giving electrons and holes the same relaxation time. r²SCAN usually makes a gap too narrow. HSE06 gives these bands a gap of 1.12 eV.", "The bands have a gap of 0.92 eV, against a gap of 0.97 eV without spin–orbit coupling.", "Within 0.3 eV of their bottom, the conduction bands have minima at a point near k = (0.06, 0.5, 0.47) (one valley, shared by 2 bands) and at the zone-boundary point k = (0, 0.5, 0.5) (one valley, shared by 2 bands, 0.07 eV higher). Here k is in the reciprocal axes of the conventional cell. Valleys with a barrier of under 15 meV between them count as one. Where two bands cross, the interpolation can make the crossing look like a valley.", "The sums count the calculated bands' states within 1.2 eV of the band edges, with BoltzTraP2's limit on the Fermi function's argument (fd._FD_XMAX) set to 60. For the second set, our script finds the mean squared velocity at each energy in bins of 0.005 meV, on up to eight randomly shifted k-meshes.", "BoltzTraP2 interpolated the bands from 2,227 k-points that symmetry leaves distinct, and misses further points near the edges by about 2 meV. The crystal's lattice planes lie up to 11.2 Å apart, so each k-point near a band edge was put on a line of 16 across the zone, at right angles to those planes. As a check, the sums were repeated with lines of half as many, and with a Fourier series that is smoother from one line to the next, each time with other random shifts. That changes the given tables of Seebeck coefficients and conductivities by 5% or less, with a coefficient's size taken as at least 86 μV/K and at most 500. Any that it changes by over 5%, or doesn't give, is null, as is an axis's coefficient wherever its conductivity is. So is any mass or power factor that rests on one, or itself changes by over 10%, or whose best doping isn't settled.", "The undoped values hang on the gap, and the coefficient above all on the assumption that electrons and holes have the same relaxation time. At 600 K they hold only for a perfect crystal, since a real one's defects can outnumber so few carriers. At 300 K so few carriers cross the gap that they aren't given.", "The highest power factor is sought among the dopings of 10¹⁷ to 10²¹ per cm³ that give the coefficient the carriers' own sign, and leave the Fermi level within 0.5 eV of the gap. At 300, 600 and 900 K it is still rising at one of those limits. At 300 K its coefficient is under 100 μV/K in size, so the carriers' own conduction of heat would leave a poor thermoelectric.", "The remaining notes are on the crystal's structure and ground state.", "At its size, the gap in r²SCAN is typically 20 to 40% too narrow, by our tests, and can be under half the real one."]}, "run_times": {"this_property": ["r²SCAN+SOC single point with band energies, 16 runs (16 atoms, 24 k-points): from 63 s (bands at 27 k-points) to 27 min (bands at 163 k-points) on 16 vCPUs, summing to 1.8 h.", "BoltzTraP2, band interpolation and Boltzmann transport, 3 runs (16 atoms, 44 bands): from 59 s (1,534 irreducible k-points) to 1.8 min (2,227 irreducible k-points) on 4 vCPUs, summing to 4.3 min.", "BoltzTraP2, band interpolation and search for valleys (16 atoms, 44 bands, 604 irreducible k-points): 18 s on 4 vCPUs (AMD EPYC).", "Together these used 30 vCPU-hours."]}}